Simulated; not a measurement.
{"formula": "Co4SnS8", "space_group": "F-43m", "property": "orbital make-up of the electronic states", "method": {"name": "r²SCAN, with Löwdin's projections of the states", "program": "our DFT code", "known_error": "In our tests on 61 crystals, our DFT code and VASP agreed within 0.05 eV on a centre and 1 point on a share nine times in ten, but another choice of orbitals often changes a share by 10 to 60% of itself, and typically moves a centre by 0.1 eV, or by 0.3 for an early metal's d and 0.7 for a metal's p."}, "notes": ["Our DFT code projects the states on free atoms' orbitals, made orthogonal by Löwdin's method, and our own script averages over energy, so counts and shares are approximate.", "A shell's centre is the mean energy of the middle 80% of its filled states, over all its element's atoms, and its marks are the means around their 10% and 90% points. Its count includes its share of the bonds, so a formally empty shell has one too.", "Energies are from the valence-band top, and states are counted down to −12 eV, or −17 for Sn 5s, Sn 5p and S 3p. A shell may have gaps between its marks, so its centre is a mean and needn't be a level. Weight in a distant band can pull a mark far out, and the centre too.", "The shares of the highest filled and the lowest empty state are means over any states that are degenerate with them. Those within 0.3 eV can differ, since a flatter band nearby can outweigh that state.", "The rest of the states lies in shells that aren't named, such as most elements' outer s, or in no orbital, as between the atoms. Most metals' empty p shells aren't projected on, so their neighbours' counts and shares take in part of that weight.", "These states are calculated without spin–orbit coupling, which would split Sn 5p."], "values": {"filled_shells": {"Co 3d": {"electrons_per_atom": 7.7, "centre_eV": -1.45, "lower_mark_eV": -3.9, "upper_mark_eV": -0.3}, "Sn 5s": {"electrons_per_atom": 1.2, "centre_eV": -8.64, "lower_mark_eV": -14.3, "upper_mark_eV": -2.9}, "Sn 5p": {"electrons_per_atom": 1.9, "centre_eV": null, "lower_mark_eV": null, "upper_mark_eV": -1.4}, "S 3p": {"electrons_per_atom": 4.5, "centre_eV": -3.47, "lower_mark_eV": -5.9, "upper_mark_eV": -0.7}}, "shares_within_0.3_eV_of_the_valence_band_top_percent": {"Co 3d": 53, "S 3p": 44, "the rest": 3}, "shares_within_0.3_eV_of_the_conduction_band_bottom_percent": {"Co 3d": 58, "S 3p": 28, "Sn 5s": 4, "Sn 5p": 1, "the rest": 9}, "shares_of_the_highest_filled_state_percent": {"Co 3d": 57, "S 3p": 40, "the rest": 3}, "shares_of_the_lowest_empty_state_percent": {"Co 3d": 63, "S 3p": 22, "Sn 5s": 5, "the rest": 10}}, "structure": {"cell": {"a": 9.742}, "sites": [["Co", "16e", 0.3808, 0.3808, 0.3808], ["Sn", "4a", 0, 0, 0], ["S", "16e", 0.1429, 0.1429, 0.1429], ["S", "16e", 0.6075, 0.6075, 0.6075]], "relaxed_in": "r²SCAN", "starting_structure": "a calculated one from the Alexandria database"}, "ground_state": {"method": "r²SCAN", "program": "our DFT code", "energy_above_hull_meV_per_atom": 48, "magnetic_order": "none"}, "notes_on_the_results": {"notes": ["Part of Sn 5p lies far down, among the s bands, which pull its lower mark down to −13.6 eV, and can pull its centre too, which comes out at −6.34 eV, so neither is given as a value.", "The remaining notes are on the crystal's structure and ground state.", "At its size, the gap in r²SCAN is typically 20 to 40% too narrow, by our tests, and can be under half the real one."]}, "run_times": {"this_property": ["Our DFT code, r²SCAN single point with density of states (13 atoms, 5×5×5 k-mesh, 10×10×10 k-mesh for the density of states): 16 s on 16 vCPUs (AMD EPYC)."]}}